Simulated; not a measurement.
{"formula": "TiVRu2", "space_group": "Fm-3m", "property": "magnetic moments under pressure", "method": {"name": "r²SCAN, from cells of slightly less and more volume with the shape and atoms relaxed, at 0 K", "program": "dft", "known_error": "In our tests of r²SCAN on three strongly magnetic metals, the net moment's fall with pressure was within 12% of the measured one in two of them, but three times too small in YFe₂, and in 29 crystals whose d ln m/d ln V was 1 or more, another meta-GGA found no magnetic order in half, and typically differed by a factor of two in the rest."}, "notes": ["The remaining notes are on the crystal's structure and ground state.", "r²SCAN can give a metal moments that are too large, or that the real one lacks, and can choose the wrong order."], "caution": "The crystal's structure or ground state is in some doubt; see the notes after the results.", "values": {"log_moment_slope_with_log_volume": 5.08, "hydrostatic_bulk_modulus_GPa": 238}, "structure": {"cell": {"a": 6.056}, "sites": [["Ti", "4a", 0, 0, 0], ["V", "4b", 0.5, 0.5, 0.5], ["Ru", "8c", 0.25, 0.25, 0.25]], "relaxed_in": "r²SCAN", "starting_structure": "a calculated one from the Materials Project"}, "ground_state": {"method": "r²SCAN", "program": "dft", "energy_above_hull_meV_per_atom": 38, "magnetic_order": "antiferromagnetic"}, "notes_on_the_results": {"notes": ["With 2% less and more volume (steps of 0.02 in ln V), and the shape and atoms relaxed, in the same magnetic order, the pressure changes by +4.98 and −4.55 GPa, which is a bulk modulus of 238 GPa.", "The integral of the spin density's size, which is 0.22 μB per atom, changes by −10.44% when squeezed and by +9.88% when stretched, so d ln m/d ln V is 5.08.", "The remaining notes are on the crystal's structure and ground state.", "In its magnetic order, a distortion strains the crystal by up to 0.4%, which is averaged out in the structure that is given."]}, "run_times": {"this_property": ["r²SCAN relaxation in a fixed cell, 5 runs (8 atoms, 768 k-points, spin-polarised, 1 step): 7 to 20 s each on 16 vCPUs, summing to 65 s."]}}